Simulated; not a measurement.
{"series": "The twin lamella three spacings thick on (1 1 1) in fcc crystals", "what_changes": "the crystal", "about": "These values are gathered from the members' own records, and the series may have further members that aren't given here. A pair of members is compared in the methods that have both. The methods disagree on it if two put it in opposite orders, each by more than any stated margin, and it's otherwise too close to tell if one is within that margin. Signs are counted likewise. A percentage is null where the mean size is within the margin. Agreement between methods doesn't show that they're right.", "quantities": [{"quantity": "the fault's energy, in mJ/m²", "methods_and_checks": [{"for": ["Al", "Cu", "Ru", "Rh", "Pd", "Ag", "Ir", "Pt", "Au", "Pb"], "about": "r²SCAN relaxed a member in the DFT code, with plane waves and PAW, and any other functional is a single point on that structure, scaled to its own volume but for HSE06 and TASK. Against measured intrinsic faults in eight fcc metals, three of them from compilations, the median error was 7% (11 mJ/m²) in r²SCAN, 9% in PBEsol and 21% in RPBE. Other stackings weren't checked, nor any hcp metal but Co."}, {"for": ["Co", "Ni"], "about": "Against measured intrinsic faults in eight fcc metals, three of them from compilations, the median error was 7% (11 mJ/m²) in r²SCAN, 9% in PBEsol and 21% in RPBE. Other stackings weren't checked, nor any hcp metal but Co."}], "members": [{"member": "Al", "r2SCAN": 137.0, "PBEsol": 111.0, "RPBE": 105.0, "LDA": 117.0}, {"member": "Co"}, {"member": "Ni"}, {"member": "Cu", "r2SCAN": 48.5, "PBEsol": 44.6, "RPBE": 39.8, "LDA": 47.0}, {"member": "Ru", "r2SCAN": -548.0, "PBEsol": -518.0, "RPBE": -482.0, "LDA": -529.0}, {"member": "Rh", "r2SCAN": 232.0, "PBEsol": 211.0, "RPBE": 183.0, "LDA": 222.0}, {"member": "Pd", "r2SCAN": 156.0, "PBEsol": 160.0, "RPBE": 124.0, "LDA": 174.0}, {"member": "Ag", "r2SCAN": 19.8, "PBEsol": 25.8, "RPBE": 13.5, "LDA": 29.1}, {"member": "Ir", "r2SCAN": 393.0, "PBEsol": 350.0, "RPBE": 324.0, "LDA": 361.0}, {"member": "Pt", "r2SCAN": 327.0, "PBEsol": 311.0, "RPBE": 272.0, "LDA": 323.0}, {"member": "Au", "r2SCAN": 30.9, "PBEsol": 30.0, "RPBE": 25.3, "LDA": 29.6}, {"member": "Pb", "r2SCAN": 46.5, "PBEsol": 40.5, "RPBE": 42.1, "LDA": 40.8}]}]}